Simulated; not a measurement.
{"formula": "Ag6Zn5Ga", "space_group": "Cmmm", "property": "Bader charges", "method": {"name": "r²SCAN, with Bader's analysis of the density", "program": "our DFT code", "known_error": "In our tests on over 100 crystals, our DFT code's and VASP's mean charges of an element differed by 0.01 e in the median, and by about 0.3 e at most, in perchlorates, where our DFT code's match a calculation with all the electrons."}, "notes": ["A Bader charge is not an oxidation state: in a salt it's usually smaller, and in an alloy it also counts how the atoms share the space.", "Our own script averages the atoms' charges, and gives any maximum of the density on a bond between two like atoms of a non-metal or metalloid to those atoms.", "Electrons between the atoms, as in an electride, count as an atom's unless the density has a maximum there."], "caution": "The crystal's structure or ground state is in some doubt; see the notes after the results.", "structure": {"cell": {"a": 4.417, "b": 13.252, "c": 6.419}, "sites": [["Ag", "4k", 0, 0, 0.2473], ["Ag", "8n", 0, 0.3322, 0.2478], ["Zn", "2b", 0.5, 0, 0], ["Zn", "4i", 0, 0.1662, 0], ["Zn", "4j", 0, 0.1677, 0.5], ["Ga", "2c", 0.5, 0, 0.5]], "relaxed_in": "r²SCAN", "starting_structure": "a calculated one from the Alexandria database"}, "values": {"mean_charges_e": {"Ag": -0.3, "Zn": 0.31, "Ga": 0.23}, "mean_basin_volumes_Å3": {"Ag": 17.8, "Zn": 13.2, "Ga": 14.9}}, "ground_state": {"method": "r²SCAN", "program": "our DFT code", "energy_above_hull_meV_per_atom": 34, "magnetic_order": "none"}, "notes_on_the_results": {"notes": ["The remaining notes are on the crystal's structure and ground state.", "The crystal's relaxation moved far from the starting structure."]}, "run_times": {"this_property": ["Our DFT code, r²SCAN single point with Bader charges (12 atoms, 480 k-points): 16 s on 16 vCPUs (AMD EPYC)."]}}